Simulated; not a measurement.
{"material": "amorphous Nb₆₀Hf₃₃Te₇ oxide", "family": "optical oxide films and glasses", "design": {"base": "Nb", "second": "Hf", "second_percent": 33, "third": "Te", "third_percent": 7, "fourth": null, "fourth_percent": 0}, "nominal_atomic_percent": {"Hf": 10.0, "Nb": 18.18, "O": 69.7, "Te": 2.12}, "method": "One cell of this glass, which learned potentials quenched from the melt and DFT then relaxed. One cell's values scatter about the glass's. Springs kept the hot anions from pairing. So fast a quench leaves more disorder than a real glass has, and the composition may really crystallise or unmix. VASP then calculated the cells in r²SCAN+rVV10 at one k-point, without spin. A cell counts as relaxed if no force is over 0.15 eV/Å. A learned potential proposes how the ions follow a strain or a field, and directions in which it slides are pinned. That can leave one cell's modulus a fifth too high. The moduli are Voigt's averages, an upper bound. Neighbours are counted within 1.32 times the cation's usual distance to its three nearest anions, and their means are over the cations. The mean bond length averages each kind of bond's median. The formation energy is from the elements' crystals and molecules, whose runs had their own cutoff and k-meshes, with no correction. The electrons' responses are plain r²SCAN's. The spectrum is of independent electrons on a finer mesh, with the empty bands raised by HSE06's shift. Tauc's line is fitted where α is 30,000 to 200,000 per cm, and no gap is given where it ends well below the cells' lowest transitions. The index is at 633 nm, from ε∞ in a finite field, with that spectrum's dispersion.", "check_against_measurements": {"summary": "Against measurements on dense films and bulk glasses of oxides and oxynitrides, this method's mean error, and its root-mean-square error in a change, were: density 1% low and 5% (45 cases); Young's modulus 18% low and 21% (29 cases); index 1% high and 3% (34 cases); dielectric constant κ 3% low and 37% (76 cases); Tauc gap 13% low and 23% (31 cases, and 1 with no value). Over amorphous materials of all sorts, they were 1% high and 2% for 50 bond lengths, and 1% high and 13% for 53 coordination numbers. No formation energy or thermal conductivity was compared.", "properties": {"density": {"bar": "met", "least_change_taken_as_resolved": "12%"}, "Young's modulus": {"bar": "missed, with an error in a change of 21% (23% among films), against a bar of 11% and 64% for predicting no change", "least_change_taken_as_resolved": "26%"}, "refractive index": {"bar": "missed, with an error in a change of 4.1% among films, against a bar of 3.5% and 19% for predicting no change", "least_change_taken_as_resolved": "7%"}, "dielectric constant κ": {"bar": "missed, with an error in a change of 37% (45% among films), against a bar of 15% and 90% for predicting no change", "least_change_taken_as_resolved": "57%"}, "Tauc gap": {"bar": "missed, with an error in a change of 23%, against a bar of 9% and 39% for predicting no change", "least_change_taken_as_resolved": "26%"}, "mean bond length": {"bar": "missed, with an error in a change of 2.7% among films, against a bar of 2% and 22% for predicting no change", "least_change_taken_as_resolved": "4%"}, "mean coordination number": {"bar": "missed, with an error in a change of 13% (15% among films), against a bar of 10% and 69% for predicting no change", "least_change_taken_as_resolved": "17%"}}}, "atoms_in_the_cell": {"Hf": 10, "Nb": 18, "O": 69, "Te": 2}, "density_g_per_cm3": 5.822, "youngs_modulus_gpa": 88.156, "mean_coordination": 5.633, "mean_bond_length_angstrom": 2.01, "formation_energy_ev_per_atom": -3.0, "static_dielectric_constant": 20.366, "refractive_index": 2.137, "tauc_gap_ev": 4.188, "bulk_modulus_gpa": 73.361, "shear_modulus_gpa": 33.913, "electronic_dielectric_constant": 4.354, "hse06_gap_between_levels_at_gamma_ev": 4.164, "failures": [], "structure_from_the_learned_potential": {"cubic_cell_side_angstrom": 11.123, "positions_angstrom": {"Hf": [[0.875, 6.288, 1.227], [1.989, 0.605, 9.378], [9.161, 0.766, 10.571], [0.245, 3.132, 10.645], [7.225, 2.253, 4.2], [2.436, 3.384, 3.09], [1.959, 9.345, 1.187], [3.282, 6.695, 3.625], [10.321, 2.098, 5.257], [1.875, 8.138, 9.242]], "Nb": [[6.308, 5.536, 5.396], [6.0, 1.084, 9.381], [3.362, 4.133, 10.186], [3.792, 8.555, 6.319], [0.063, 5.367, 7.569], [7.898, 6.179, 8.373], [9.824, 10.54, 2.622], [10.923, 6.99, 4.603], [5.994, 8.5, 8.956], [5.329, 2.288, 0.96], [4.465, 7.189, 0.204], [10.534, 3.116, 2.343], [8.61, 2.556, 7.882], [3.276, 4.731, 6.468], [4.543, 1.414, 6.687], [9.768, 8.241, 9.512], [3.125, 10.989, 4.059], [0.457, 10.105, 6.564]], "O": [[8.339, 2.035, 5.967], [2.029, 9.958, 10.328], [3.585, 6.699, 6.493], [7.822, 0.123, 3.895], [4.092, 0.798, 8.644], [7.886, 4.253, 8.159], [4.108, 9.15, 1.152], [6.563, 8.777, 2.896], [1.332, 6.579, 8.134], [9.828, 6.746, 7.919], [4.003, 8.069, 9.336], [8.053, 0.842, 8.748], [5.465, 8.862, 7.086], [4.977, 2.805, 10.201], [6.571, 2.251, 2.311], [5.281, 4.566, 6.573], [6.108, 6.534, 8.672], [1.166, 2.659, 1.609], [3.298, 2.719, 6.658], [3.334, 4.71, 8.499], [0.047, 9.08, 8.39], [3.544, 8.72, 4.464], [6.943, 4.237, 4.266], [3.415, 4.667, 4.516], [10.603, 0.904, 3.399], [1.446, 4.489, 6.517], [9.524, 2.622, 9.583], [6.176, 1.981, 7.717], [9.805, 2.187, 0.918], [7.037, 1.552, 10.923], [0.566, 3.207, 4.052], [4.97, 10.831, 3.24], [2.079, 5.296, 2.488], [10.798, 8.572, 5.715], [0.086, 7.606, 10.622], [9.171, 2.954, 3.727], [9.294, 9.851, 10.226], [5.6, 1.797, 5.208], [1.305, 0.417, 7.624], [7.628, 6.435, 6.37], [11.097, 4.477, 9.158], [2.347, 9.086, 7.36], [1.565, 6.762, 4.822], [5.273, 6.722, 4.473], [4.434, 6.701, 1.968], [3.048, 1.69, 4.088], [10.305, 0.231, 6.072], [8.69, 11.034, 1.312], [10.295, 3.067, 7.054], [1.884, 7.801, 2.411], [2.378, 10.829, 2.385], [0.007, 9.734, 1.634], [7.845, 8.398, 8.479], [0.153, 0.999, 10.276], [10.33, 5.604, 5.65], [6.098, 8.043, 10.912], [6.034, 10.351, 9.541], [2.448, 7.412, 0.041], [4.018, 10.849, 5.969], [1.537, 10.468, 5.038], [9.135, 9.006, 3.724], [10.653, 6.671, 2.774], [1.783, 4.808, 10.989], [10.656, 4.601, 1.144], [3.9, 3.298, 1.588], [4.645, 5.403, 10.799], [2.17, 2.527, 9.979], [8.641, 6.65, 10.054], [4.602, 0.628, 0.7]], "Te": [[5.658, 10.124, 1.614], [7.421, 9.473, 4.426]]}}, "structure_relaxed_by_dft": {"cubic_cell_side_angstrom": 11.116, "positions_angstrom": {"Hf": [[0.858, 6.272, 1.219], [2.0, 0.615, 9.387], [9.161, 0.766, 10.574], [0.234, 3.134, 10.639], [7.239, 2.258, 4.2], [2.452, 3.389, 3.09], [1.922, 9.337, 1.176], [3.258, 6.694, 3.618], [10.336, 2.091, 5.26], [1.905, 8.135, 9.226]], "Nb": [[6.306, 5.557, 5.391], [5.99, 1.095, 9.375], [3.353, 4.126, 10.193], [3.803, 8.569, 6.301], [0.059, 5.365, 7.561], [7.907, 6.168, 8.372], [9.776, 10.516, 2.654], [10.88, 6.976, 4.592], [6.006, 8.5, 8.954], [5.326, 2.298, 0.959], [4.454, 7.199, 0.218], [10.542, 3.102, 2.341], [8.622, 2.538, 7.879], [3.259, 4.746, 6.469], [4.534, 1.415, 6.67], [9.782, 8.229, 9.512], [3.12, 10.978, 4.041], [0.466, 10.099, 6.573]], "O": [[8.353, 2.034, 5.961], [2.012, 9.947, 10.313], [3.549, 6.714, 6.474], [7.825, 0.104, 3.91], [4.077, 0.819, 8.64], [7.909, 4.253, 8.107], [4.091, 9.155, 1.143], [6.601, 8.794, 2.831], [1.339, 6.572, 8.138], [9.826, 6.759, 7.907], [4.016, 8.068, 9.313], [8.065, 0.832, 8.746], [5.486, 8.843, 7.08], [4.979, 2.819, 10.191], [6.542, 2.188, 2.324], [5.275, 4.602, 6.577], [6.123, 6.528, 8.692], [1.173, 2.649, 1.606], [3.299, 2.734, 6.613], [3.322, 4.685, 8.488], [0.062, 9.054, 8.379], [3.508, 8.72, 4.446], [6.936, 4.237, 4.266], [3.419, 4.663, 4.508], [10.575, 0.892, 3.4], [1.428, 4.483, 6.5], [9.511, 2.634, 9.6], [6.176, 1.968, 7.708], [9.799, 2.17, 0.93], [7.03, 1.575, 10.91], [0.591, 3.179, 4.051], [4.978, 10.787, 3.243], [2.08, 5.286, 2.48], [10.833, 8.567, 5.702], [0.083, 7.607, 10.664], [9.182, 2.949, 3.726], [9.338, 9.857, 10.216], [5.618, 1.798, 5.216], [1.312, 0.423, 7.634], [7.611, 6.476, 6.363], [11.084, 4.486, 9.154], [2.358, 9.092, 7.354], [1.529, 6.714, 4.793], [5.253, 6.754, 4.493], [4.433, 6.702, 1.976], [3.086, 1.691, 4.081], [10.294, 0.221, 6.087], [8.672, 11.017, 1.317], [10.321, 3.024, 7.076], [1.861, 7.791, 2.397], [2.375, 10.822, 2.366], [11.104, 9.728, 1.677], [7.864, 8.402, 8.498], [0.153, 1.004, 10.272], [10.3, 5.582, 5.643], [6.095, 8.054, 10.916], [6.014, 10.35, 9.541], [2.453, 7.41, 0.035], [4.038, 10.823, 5.957], [1.551, 10.495, 5.053], [9.093, 8.964, 3.768], [10.631, 6.638, 2.765], [1.777, 4.826, 10.974], [10.651, 4.581, 1.12], [3.88, 3.316, 1.552], [4.627, 5.419, 10.784], [2.164, 2.533, 9.984], [8.651, 6.617, 10.051], [4.574, 0.645, 0.697]], "Te": [[5.641, 10.13, 1.592], [7.365, 9.455, 4.413]]}}, "run_times": ["melt and quench on the learned potential PET-MAD-S 1.6 (with VASP's single points, to correct its pressure), 6 runs (99 atoms): 5,097 to 6,618 s each on 4 vCPUs (AMD EPYC).", "r²SCAN+rVV10 relaxation in VASP, 6 runs (99 atoms): 490 to 840 s each on 16 vCPUs (AMD EPYC, Intel Xeon).", "r²SCAN response to a field in VASP, 4 runs (99 atoms): 1,260 to 3,443 s each on 16 vCPUs (AMD EPYC, Intel Xeon).", "r²SCAN+rVV10 force constants in VASP, 4 runs (99 atoms): 436 to 798 s each on 16 vCPUs (AMD EPYC, Intel Xeon).", "r²SCAN+rVV10 elastic constants in VASP, 6 runs (99 atoms): 1,507 to 2,490 s each on 16 vCPUs (AMD EPYC, Intel Xeon).", "HSE06 levels in VASP, 4 runs (99 atoms): 263 to 545 s each on 16 vCPUs (AMD EPYC, Intel Xeon).", "r²SCAN optical spectrum in VASP, 4 runs (99 atoms): 596 to 700 s each on 16 vCPUs (AMD EPYC, Intel Xeon).", "r²SCAN response to a field in VASP (again, by damped steps, as the Born charges had missed their sum rule) (99 atoms): 6,582 s on 16 vCPUs (AMD EPYC)."]}